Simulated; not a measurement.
{"property": "core-level binding energies and their shifts (XPS)", "surface": "Ru(0001), with a quarter layer of O in hcp hollows (2×2)", "species": "N2O (nitrous oxide), adsorbed whole. 1 of its N is bonded to 1 Ru of the surface.", "structure_from": "r²SCAN+rVV10 in our DFT code relaxed it, after a search with a learned potential. It's the lowest structure found in which the adsorbate stays whole, but the search also met a lower product of a reaction. In that functional it lies at -0.87 eV from the clean slab and the free adsorbate.", "series": ["Core levels after adsorption of oxidants on Ru(0001), with a quarter layer of O in hcp hollows (2×2), changing the oxidant", "Core levels after adsorption of N2O on metals with adsorbed O, changing the metal, with its usual cover of O", "Core levels after adsorption of N2O on the metals, nitrides and oxides that meet in selective deposition, changing the surface", "Core levels after adsorption of N2O on Ru(0001), changing how the surface is ended"], "slab": "The slab was cut from the bulk crystal, with 4 atomic layers. The lowest 2 are held at the bulk's places. Here its cell has 64 Ru, 5 O and 2 N in all, on 1.01 nm², which makes 0.99 of the added species per nm².", "definition": "A binding energy is the energy that takes one electron out of that atom's core shell, with the other electrons relaxed and the nuclei held, as in the main line of an X-ray photoelectron spectrum (XPS). It counts from the Fermi level. For a shift from a gas, the clean face's work function is added. A shift is this line less the other, so that a positive one is a higher binding energy. Its initial-state part is the change in the depth of the shell's Kohn–Sham level without a hole, and its final-state part is the rest, which is negative where the hole is better screened. Satellites, multiplets and vibrations are left out.", "method": "Plane-wave PAW DFT in VASP 6.6.1, in r²SCAN, RPBE and PBEsol, all on that one structure, with a cutoff of 450 eV, real-space projectors, Gaussian smearing of 0.15 eV, a shifted 3×3 mesh, and the Coulomb kernel cut off across the vacuum. The PAW files are Ru, O and N_GW. Each energy is the difference of two self-consistent total energies, with and without the hole (ΔSCF). The hole is spherical and has no spin, and the rest of the core is frozen. The runs have no spin. The electron goes to the Fermi level. Our own classical correction, for a charge and its mirror image with the calculated dipole, takes out the repulsion of the hole's periodic images. Charges are Bader's, from critic2, and count the hole's own. They're only a rough guide to a shift, since a hole makes its atom's basin swell, and the border between two atoms of one element moves easily. So a species' gain of Bader electrons overstates what the hole draws from the slab, most of all where its atom is bonded to the surface. A bond here is a distance within about 0.4 Å of the sum of two covalent radii.", "scale": "The calculation gives only differences, so each functional is made to match one measured line of each element, which no shift depends on: N 1s at 405.52 eV in NH3 gas (as given by Jana and Herbert, 2023); O 1s at 539.9 eV in H2O gas (as given by Ozaki et al., 2016); Ru 3d5/2 at 280 eV from the Fermi level in ruthenium (as given by the X-Ray Data Booklet).", "known_errors": "Our lab check was on faces of metals, clean and with atoms or small molecules. r²SCAN missed 19 measured shifts of the substrate's own top atoms by 0.07 eV on average, or 20% of their mean size (RPBE by 0.06 eV and PBEsol by 0.06 eV), and by 0.1 at most, and had the right sign in 15 of the 15 of 0.2 eV or more. It missed 34 binding energies by 0.20 eV on average, or 0.05% (RPBE by 0.26 eV and PBEsol by 0.27 eV), and by 0.7 at most. In a change of those from one species or surface to another it missed by 0.29 eV, or 23% of the changes' mean size. That met our own marks. On the molecules by which we chose the PAW files, r²SCAN's shifts differed on average from those of all-electron PySCF, whose whole core relaxes, by 0.04 eV for N (1%; 8 molecules; 0.02 eV in the final-state part alone), 0.03 eV for O (2%; 8 molecules; 0.05 eV in the final-state part alone) and 0.34 eV for Ru (5%; 3 molecules; 0.07 eV in the final-state part alone). In tests on Al, Cu or Ru, a line moved by 0.02 eV on average and 0.07 at most with the holes twice as far apart, at the same coverage (6 holes, in PBEsol); by 0.01 eV on average and 0.02 at most with a finer k-mesh (6 holes, in PBEsol); by 0.04 eV on average and 0.14 at most with a cutoff of 600 eV and exact projectors (6 holes, in r²SCAN). At the top of a tall species the holes' distance moved one by 0.11 eV. No thicker slab of a metal was tested. No shift of a surface species from a free molecule was checked against measurements, and such a one also has the error of the face's vacuum level. The lines are for this coverage, and include the field of the species in the other cells. In three PBEsol tests outside metals, a quarter of the coverage moved a line by 0.14 to 0.37 eV, or 14 to 27% of the species' change to the vacuum level. A line also depends on its structure: bonds 0.02 Å shorter moved one molecule's Hf 4f by 0.22 eV.", "substrate": {"about": "Its own lines are of a hole in a supercell of 96 atoms of the bulk crystal, at the slab's calculated lattice. The scales' crystals have lattices of their own, so even a pure metal's line can differ a little from the one that sets its scale.", "binding_energy_eV": {"Ru 3d5/2": {"r²SCAN": 279.99, "RPBE": 280.0, "PBEsol": 279.99}}, "clean_face's_work_function_eV": {"r²SCAN": 5.21, "RPBE": 5.02, "PBEsol": 5.3}, "work_function_with_the_species_in_r²SCAN_eV": 5.05}, "lines": [{"line": "N 1s", "atom": "N1", "which_is": "N in N2O, bonded to N, and to Ru of the surface", "atoms_like_it_with_itself": 1, "bond_lengths_ang": {"N": [1.13], "surface Ru": [2.04]}, "height_over_the_clean_face's_outermost_heavy_atom_ang": 0.9, "binding_energy_eV": {"r²SCAN": 400.53, "RPBE": 400.32, "PBEsol": 400.47}, "shifts": [{"from": "free N2O's N bonded to N", "eV": {"r²SCAN": -2.78, "RPBE": -2.93, "PBEsol": -2.7}, "initial-state_part_in_r²SCAN_eV": 1.4, "final-state_part_in_r²SCAN_eV": -4.18}], "in_r²SCAN": {"bader_charge_without_and_with_the_hole_e": [0.14, -0.53], "species'_gain_of_bader_electrons_with_the_hole": 0.8, "correction_for_the_hole's_images_already_included_eV": -0.01}}, {"line": "O 1s", "atom": "O2", "which_is": "O in N2O, bonded to N", "atoms_like_it_with_itself": 1, "bond_lengths_ang": {"N": [1.18]}, "height_over_the_clean_face's_outermost_heavy_atom_ang": 3.2, "binding_energy_eV": {"r²SCAN": 533.45, "RPBE": 533.36, "PBEsol": 533.38}, "shifts": [{"from": "free N2O's O bonded to N", "eV": {"r²SCAN": -3.14, "RPBE": -3.26, "PBEsol": -3.13}, "initial-state_part_in_r²SCAN_eV": 0.72, "final-state_part_in_r²SCAN_eV": -3.86}], "in_r²SCAN": {"bader_charge_without_and_with_the_hole_e": [-0.29, -0.3], "species'_gain_of_bader_electrons_with_the_hole": 0.75, "correction_for_the_hole's_images_already_included_eV": -0.06}}, {"line": "N 1s", "atom": "N3", "which_is": "N in N2O, bonded to N and O", "atoms_like_it_with_itself": 1, "bond_lengths_ang": {"N": [1.13], "O": [1.18]}, "height_over_the_clean_face's_outermost_heavy_atom_ang": 2.0, "binding_energy_eV": {"r²SCAN": 402.85, "RPBE": 402.57, "PBEsol": 402.69}, "shifts": [{"from": "free N2O's N bonded to N and O", "eV": {"r²SCAN": -4.54, "RPBE": -4.6, "PBEsol": -4.4}, "initial-state_part_in_r²SCAN_eV": 0.68, "final-state_part_in_r²SCAN_eV": -5.22}], "in_r²SCAN": {"bader_charge_without_and_with_the_hole_e": [0.05, -0.4], "species'_gain_of_bader_electrons_with_the_hole": 0.98, "correction_for_the_hole's_images_already_included_eV": 0.0}}, {"line": "Ru 3d5/2", "atom": "Ru4", "which_is": "surface Ru bonded to 9 Ru, and to N of the species", "atoms_like_it_with_itself": 1, "bond_lengths_ang": {"Ru": "2.60 to 2.71", "species N": [2.04]}, "height_over_the_clean_face's_outermost_heavy_atom_ang": -1.2, "binding_energy_eV": {"r²SCAN": 279.73, "RPBE": 279.77, "PBEsol": 279.79}, "shifts": [{"from": "the substrate's own line", "eV": {"r²SCAN": -0.26, "RPBE": -0.23, "PBEsol": -0.21}, "initial-state_part_in_r²SCAN_eV": -0.27, "final-state_part_in_r²SCAN_eV": 0.01}], "in_r²SCAN": {"bader_charge_without_and_with_the_hole_e": [0.14, -0.15], "correction_for_the_hole's_images_already_included_eV": 0.0}}], "agreement_of_the_functionals": {"shifts_whose_sign_they_agree_on": 4, "shifts_whose_sign_they_disagree_on": 0, "their_mean_span": "0.15 eV, or 6% of the shifts' mean size"}, "clean_face's_top_atoms'_binding_energies_in_r²SCAN_eV": ["O bonded to 3 Ru, 0.0 Å deep: 530.12", "Ru bonded to O and 9 Ru, 1.1 Å deep: 280.10", "Ru bonded to 9 Ru, 1.2 Å deep: 279.49", "Ru bonded to 12 Ru, 3.2 Å deep: 280.20"], "structure": {"about": "In Å, with z along the outward normal. The atoms with lines are numbered, and the rest of the species and the slab's nearest atoms follow.", "cell_ang": [[10.788, 0.0, 0.0], [-5.394, 9.343, 0.0], [0.0, 0.0, 21.0]], "atoms": ["N1 0.00 0.00 0.00", "O2 -0.01 0.01 2.31", "N3 -0.01 0.01 1.13", "Ru4 0.00 0.00 -2.04", "Ru 0.00 -1.59 -4.10", "Ru -1.38 0.79 -4.11", "Ru 1.37 0.79 -4.10", "Ru -1.27 -2.40 -2.02", "Ru -2.71 0.09 -2.02", "Ru 1.28 -2.39 -2.02", "Ru -1.43 2.30 -2.02", "Ru 2.71 0.09 -2.02", "Ru 1.44 2.30 -2.02", "O -2.69 -1.56 -0.88", "O 0.01 3.11 -0.88", "O 2.70 -1.56 -0.88"]}, "run_times": ["the ground state of a slab in VASP, in PBEsol and then RPBE and then r²SCAN (71 atoms): 1,319 s on 16 vCPUs (Intel Xeon).", "a core hole of a slab in VASP, in PBEsol and then RPBE and then r²SCAN, 4 runs (71 atoms): 1,549 to 2,324 s each on 16 vCPUs (AMD EPYC)."]}